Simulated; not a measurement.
{"formula": "NbNiZn", "space_group": "P6_3/mmc", "property": "optical response and colour of a metal", "method": {"name": "r²SCAN", "program": "dft", "known_error": "In our tests on 21 metals, its reflectance near 633 nm missed the measured one by 4 percentage points in the median, but by 19 to 28 in copper, TiN and AuAl₂, and in an earlier test by 38 in VN."}, "notes": ["The spectrum is that of independent particles, without local fields or spin–orbit coupling. The free electrons' damping isn't calculated, but taken as 0.1 eV. The transitions between bands are smeared by 0.1 eV, and their lifetimes, which would smooth peaks and dips, are left out.", "A reflectance is a flat surface's at normal incidence, and the colour is that of its mirror reflection in daylight. They and ε are means over polarisations. The film is free-standing and has that mean ε, and the sunlight is AM1.5G. The sphere is far smaller than the wavelength, and a value for a range is a mean over photon energy.", "The lowest plasmon is taken as the first energy at which ε₁ rises through zero with an ε₂ under 2, or under 5 if that zero is sharp. The strongest peak of energy loss can lie far higher. Over 8 eV ε₁ often grazes zero, so the plasmon can be many eV wide, and another zero could have counted. Its energy hasn't been tested against measurement."], "values": {"unscreened_plasma_energy_of_free_electrons_eV": 4.73, "least_unscreened_plasma_energy_over_polarisations_eV": 2.82, "polarisation_of_plasmon_and_onset": "along c", "lowest_plasmon_eV": 16.94, "interband_onset_eV": null, "reflectance_percent": {"450 nm": 61, "550 nm": 64, "633 nm": 64, "650 nm": 63}, "permittivity_at_633_nm": {"ε1": -4.2, "ε2": 35}, "interband_ε2": {"0.5 eV": 13, "0.75 eV": 21, "1 eV": 39, "1.25 eV": 54, "1.5 eV": 43, "2 eV": 34, "3 eV": 18, "5 eV": 8.4}, "plasmonic_quality_−ε1/ε2_at_633_nm": 0.12, "colour_CIELAB": {"L*": 84, "a*": -1, "b*": 2, "C*": 2}, "sunlight_absorbed_by_an_opaque_piece_percent": 37, "daylight_through_a_10_nm_film_percent": 14, "width_of_hyperbolic_range_eV": 0.22, "absorption_of_a_small_sphere_in_water_um2_per_um3": {"400 to 700 nm": 11, "700 to 1350 nm": 2.9}, "mean_interband_ε2_from_800_to_2500_nm": 36}, "structure": {"cell": {"a": 4.276, "c": 5.187}, "sites": [["Nb", "2a", 0, 0, 0], ["Ni", "2c", "1/3", "2/3", 0.25], ["Zn", "2d", "1/3", "2/3", 0.75]], "relaxed_in": "r²SCAN", "starting_structure": "a calculated one from the Alexandria database"}, "ground_state": {"method": "r²SCAN", "program": "dft", "energy_above_hull_meV_per_atom": 23, "magnetic_order": "none"}, "notes_on_the_results": {"notes": ["The free electrons' plasma energy is 4.73 eV (2.8 across c and 7.2 along c). The plasmon is given for light polarised along c, where the crystal conducts best. That polarisation's ε₁ first rises through zero at 0.90 eV, but with an ε₂ of 32 that is too damped to count as a plasmon. The lowest zero that is sharp, or has little loss, is the plasmon at 16.94 eV.", "Up to 8 eV, the mean ε₂ of the transitions between bands has local peaks of 54 at 1.2 eV and 6.5 at 7.3 eV. For light polarised along c, the ε₂ of the transitions between bands is already over 1 at 0.3 eV, the lowest energy that is looked at, so no onset is given. A clear window, in which it stays under 1 just above the plasmon, is looked for only where the plasmon lies under 5 eV.", "At 633 nm, by axis, ε is 5.3 + 30i across c and −23 + 46i along c. Depending on the polarisation, it reflects 58% across c and 75% along c, a contrast of 17 points.", "The absorption of a small sphere of it in water has no strong, clear peak between 0.5 and 5 eV, but rises to 63 μm² per μm³ by 5 eV. The sphere's plasmon needs ε₁ near −3.5 and a small ε₂.", "From 0.54 eV to 0.76 eV the crystal is hyperbolic: ε₁ is negative for one polarisation and positive for another, and in both larger in size than ε₂. The loss matters least at 0.69 eV, where ε is 33 + 21i across c and −50 + 30i along c. Its lower end is set by the positive ε₁, and just beyond it ε is 18 + 20i across c. Its upper end is set by the negative ε₁, and just beyond it ε is −27 + 29i along c."]}, "run_times": {"this_property": ["r²SCAN single point with independent-particle optics (6 atoms, 900 k-points, 91 bands, k·p interpolation between the k-points): 74 s on 4 vCPUs (AMD EPYC)."]}}